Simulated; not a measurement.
{"formula": "Sr2Ir3Sn5", "space_group": "Ibam", "property": "relaxed structure and formation energy", "method": {"name": "r²SCAN", "program": "our DFT code", "known_error": "On alloys and other crystals with few anions or none in our tests, it missed measured formation enthalpies by 0.05 eV per atom and volumes by 1.5% on average. Its competing phases and elements may have used any of our builds. Put on one zero, their energies agreed within 0.13 meV per atom in nine of ten, but about one magnetic run in fifty ended in another state."}, "notes": ["A learned potential took the relaxation's first steps, and DFT finished it. No distortion of lower symmetry was looked for, except any that an order of spins or orbitals brings, so the crystal may be unstable against one.", "The values with spin–orbit coupling rest on a further run, with no atom moved. All the others leave it out. In our tests on six compounds, our DFT code and VASP differed by 0.01 eV per atom on average in the coupling's effect on the formation energy.", "The hull is built from a list of measured and predicted phases of these elements, in the same method. Most of those were relaxed by a learned potential and then loosely by DFT, which in a few left the potential's cell as it was.", "In our tests the cohesive energies of 22 transition metals missed by 0.4 eV per atom on average, and a compound carries its elements' errors in proportion.", "The states at the Fermi level are averaged over about 0.1 eV.", "A label such as Ir1 counts that element's sites, in the structure's order.", "The formation energy is relative to fcc Sr (ferromagnetic in r²SCAN, unlike the real metal; the moments lower that metal by about 8 meV per Sr atom), fcc Ir and grey Sn.", "Our list of phases has no other structure of this formula, so none was compared.", "r²SCAN puts grey tin, the reference for Sn, about 0.1 eV per atom too far below white tin, the metal (against the real difference in Mehl et al., arXiv:2010.07168). So a metal's formation energy can be about 0.1 eV too high for each Sn atom, as our fit to measured intermetallics also finds, with a wide scatter. That changes its energy above the hull only where elemental Sn is a competing phase."], "values": {"formation_energy_eV_per_atom": -0.524, "energy_above_hull_meV_per_atom": 29, "cohesive_energy_eV_per_atom": 4.65, "band_gap_eV": 0.0, "states_at_fermi_level_per_eV_per_atom": 0.43, "unenhanced_sommerfeld_coefficient_mJ_per_K2_per_mol_of_atoms": 1.02, "density_g_per_cm3": 9.67, "volume_Å3_per_atom": 23.1, "magnetic_order": "none", "formation_energy_with_spin_orbit_eV_per_atom": -0.511, "band_gap_with_spin_orbit_eV": 0.0, "states_at_fermi_level_with_spin_orbit_per_eV_per_atom": 0.43, "dimensions_of_bonding": 3, "is_polar": false, "nearest_neighbours_Å": {"Ir–Sn": 2.6, "Sr–Sn": 3.24}, "neighbours": {"Sr": "10 Sn at 3.24 to 3.58 Å and 3 Ir (1 at 3.37 and 2 at 3.47 Å)", "Ir1": "6 Sn (4 at 2.70 and 2 at 2.93 Å) and 2 Ir at 3.20 Å", "Ir2": "5 Sn (1 at 2.60, 2 at 2.67 and 2 at 2.70 Å) and 3 Sr (1 at 3.37 and 2 at 3.47 Å)", "Sn1": "4 Ir at 2.70 Å, 2 Sn at 3.20 Å and 4 Sr at 3.53 Å", "Sn2": "3 Ir (2 at 2.67 and 1 at 2.93 Å), 4 Sn (2 at 3.02 and 2 at 3.20 Å) and 4 Sr (2 at 3.46 and 2 at 3.55 Å)", "Sn3": "3 Ir (1 at 2.60 and 2 at 2.70 Å), 2 Sn at 3.02 Å and 4 Sr (1 at 3.24, 2 at 3.48 and 1 at 3.58 Å)"}, "lowest_mixture_of_other_formulas": [{"formula": "SrIrSn2", "space_group": "Cmcm", "share_of_atoms": 0.6, "formation_energy_eV_per_atom": -0.606, "structure_is_by_analogy": true}, {"formula": "SrIr4Sn6", "space_group": "I-42m", "share_of_atoms": 0.275, "formation_energy_eV_per_atom": -0.45, "structure_is_from": "OQMD"}, {"formula": "SrIr2Sn2", "space_group": "P4/nmm", "share_of_atoms": 0.125, "formation_energy_eV_per_atom": -0.524, "structure_is_from": "OQMD"}], "energy_above_that_mixture_meV_per_atom": 29}, "structure": {"cell": {"a": 11.03, "b": 13.102, "c": 6.393}, "sites": [["Sr", "8j", 0.2286, 0.3563, 0], ["Ir", "4a", 0, 0, 0.25], ["Ir", "8j", 0.1057, 0.6397, 0], ["Sn", "4b", 0.5, 0, 0.25], ["Sn", "8g", 0, 0.2233, 0.25], ["Sn", "8j", 0.1672, 0.0877, 0]], "relaxed_in": "r²SCAN", "before_relaxation": {"source": "a calculated one from the Alexandria database", "space_group": "Ibam", "cell": {"a": 11.104, "b": 13.173, "c": 6.449}, "sites": [["Sr", "8j", 0.2283, 0.355, 0], ["Ir", "4a", 0, 0, 0.25], ["Ir", "8j", 0.1056, 0.6402, 0], ["Sn", "4b", 0.5, 0, 0.25], ["Sn", "8g", 0, 0.2225, 0.25], ["Sn", "8j", 0.1683, 0.0864, 0]]}}, "notes_on_the_results": {"notes": ["The relaxed crystal is itself among the listed phases, one from Alexandria.", "No lower state came from starting with parallel or opposed spins."]}, "run_times": {"relaxation_and_ground_state": ["The learned potential PET-MAD, first guess at the structure, which DFT may not use (20 atoms): 12 s on 4 vCPUs (AMD EPYC).", "Our DFT code, r²SCAN single point, 3 runs (20 atoms): from 25 s (24 k-points, spin-polarised) to 27 s (96 k-points, light settings) on 4 vCPUs, summing to 77 s.", "Our DFT code, r²SCAN single point, 9 runs: from 14 s (20 atoms, 80 k-points, spin-polarised, light settings) to 48 s (40 atoms, 48 k-points, spin-polarised, light settings) on 16 vCPUs, summing to 3.6 min.", "Our DFT code, r²SCAN relaxation (20 atoms, 96 k-points, 6 steps): 24 s on 16 vCPUs (AMD EPYC).", "Our DFT code, r²SCAN single point with band energies (20 atoms, 96 k-points, bands at 117 k-points): 30 s on 16 vCPUs (Intel Xeon).", "Our DFT code, r²SCAN single point with density of states (20 atoms, 45 k-points, 360-point k-mesh for the density of states): 22 s on 16 vCPUs (AMD EPYC).", "Our DFT code, r²SCAN+SOC single point with density of states (20 atoms, 45 k-points, 360-point k-mesh for the density of states): 58 s on 16 vCPUs (AMD EPYC).", "Together these used 1.7 vCPU-hours."]}}